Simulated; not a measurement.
{"material": "amorphous SiO₂/largely crystalline HfO₂ with an oxide layer of 50% Gd and 50% Nb", "family": "dipole layers between amorphous silica and largely crystalline hafnia", "design": {"dopant": "Nb", "codopant": "Gd", "share": 50}, "added_cations_1e14_per_cm2": {"Gd": 3.63, "Nb": 3.63}, "method": "Learned potentials made this structure. NEP89 quenched the two films, and PET-MAD relaxed them, and then, with every mass set to 25 u, melted the middle of the stack at 5000 K, held it at 3200 K for 4.5 ps, cooled it to 1400 K in 9 ps and then to 100 K, and relaxed it. r²SCAN in VASP at 420 eV (PAW, Γ point, dipole correction) then relaxed it for up to 12 steps, towards 0.12 eV/Å. Atoms tagged 0 stayed where the potentials put them, and those tagged 2 moved as one body. A threshold shift is the vacuum step of a blank, which is the same stack with a layer of HfO₂, less this stack's. The learned potential is poor for open 4f shells, so it melted Y in place of Gd, and only the DFT relaxation tells the two apart. There Gd is trivalent, with its 4f electrons held in the core, so their levels are left out of the gap. Our DFT code has no PAW file of Eu, Gd or Yb with 4f in the core, so VASP calculated these cells. The undoped ones are our DFT code's.", "check_against_measurements": "This method missed its check: for six elements, differences between mean shifts were 0.32 V off, where 0.25 was allowed and predicting no change gives 0.44. That supports a large change's direction, and not its size. The other quantities are unchecked. Measured with Gd alone, in other stacks: about −0.35 V from a cap of unknown dose, though +0.11 V without the gate's silicon overlayer (Caraveo-Frescas et al., Applied Physics Letters, 2012). No measured shift was compared for Nb.", "limits": "There is no silicon channel, gate metal or fixed charge, and the layer was put at the interface by hand. The potentials have no explicit long-range electrostatics. PET-MAD's energies favour large dipoles more than r²SCAN's do, so it probably exaggerates differences between layers. The slab's free faces can set its gap. The melt's height is fixed by an assumed volume for each oxide, which the added thickness mostly repeats.", "note": "This is one small glass. Its step scatters from glass to glass by 0.6 to 1.2 V, depending on the layer, so only the mean of many is a prediction. A state's shares are of its weight inside VASP's PAW spheres, and another division would give other shares.", "zero_of_the_shifts": "The blank only adds HfO₂ to HfO₂, which should shift nothing, yet its vacuum step lies 0.26 ± 0.05 V from that of the stack with no layer, for an unknown cause. So the zero of these shifts is unsure by about that much, and those from the blank were mostly more negative than the measured ones. This layer's mean shift is negative from the blank and positive from the stack with no layer, so the calculation doesn't show which way it moves a threshold.", "threshold_shift_of_all_cells_V": {"mean": -0.213, "standard_error": 0.074, "cells": 127, "mean_from_the_stack_with_no_layer": 0.05}, "r2SCAN": {"vacuum_step_hafnia_less_silica_eV": -0.671, "slab_gap_eV": 3.519, "highest_filled_state_shares": {"O": 0.95, "Si": 0.0, "Hf": 0.05, "Gd": 0.0, "Nb": 0.0}, "lowest_empty_state_shares": {"O": 0.14, "Si": 0.0, "Hf": 0.05, "Gd": 0.03, "Nb": 0.78}, "threshold_shift_V": -0.559, "largest_force_left_eV_per_angstrom": 0.344, "dopants": {"Gd": {"effective_coordination_number": 5.2, "oxygen_bond_angstrom": 2.268, "share_of_its_oxygens_on_Si": 0.18, "share_of_its_oxygens_on_Hf": 0.53}, "Nb": {"effective_coordination_number": 4.83, "oxygen_bond_angstrom": 1.957, "share_of_its_oxygens_on_Si": 0.05, "share_of_its_oxygens_on_Hf": 0.6}}, "Si_O_Si_bridges": 47, "oxygens_on_one_Si": 2, "O_O_bonds": 0}, "structure_from_the_learned_potentials": {"cell_angstrom": [10.5, 10.5, 30.0], "elements": "O Si O O Si Si O O O O O Si O Si O Si O O Si O O O O Si Si O Si O Si O Si O O O Si Si O O Si O O O Si O Si O Si Si Si O O O Si Si O O O Si O O O O O O O Si O O O O O O O O O Hf Hf O O O O O O O O Hf O O O O O O O Hf O O O O O O Hf Hf O O O O Hf O Hf Hf O O O Hf Hf O O O O Hf O O O Hf O Hf O O O Hf Hf Hf O Hf O Hf O Hf Hf Hf Hf O O Hf Gd O O O O Nb Nb O O O Gd Gd Gd O O O O O O O O Nb Nb O", "tags": "100000110010011000101101101111001010101110010001001100001110001000001010212211122222122112221212211112211111122111121221112122222222221111221111111111111111111111111111", "positions_angstrom": [[8.433, 9.362, 9.808], [5.124, 1.172, 6.415], [5.323, 3.706, 8.753], [8.865, 1.651, 6.118], [7.66, 2.62, 6.637], [10.136, 1.412, 7.088], [8.013, 1.739, 12.189], [3.852, 0.336, 10.784], [8.237, 4.099, 6.384], [4.528, 6.225, 8.759], [10.137, 8.963, 12.004], [8.641, 9.618, 8.245], [7.549, 8.554, 5.393], [3.828, 1.054, 12.288], [3.365, 2.596, 12.02], [0.167, 6.698, 8.779], [8.772, 8.165, 7.543], [3.753, 8.69, 9.22], [2.905, 10.056, 9.688], [9.89, 0.076, 7.966], [9.811, 3.771, 10.604], [5.417, 1.175, 12.82], [0.75, 8.021, 7.983], [9.653, 7.434, 11.662], [0.192, 10.437, 11.421], [2.434, 0.303, 8.278], [7.305, 8.689, 10.766], [8.039, 7.536, 11.633], [2.46, 3.512, 11.076], [3.348, 4.479, 10.177], [5.025, 7.752, 8.803], [9.002, 6.321, 5.574], [6.2, 1.746, 10.426], [10.246, 2.674, 8.116], [9.236, 1.891, 13.251], [6.013, 2.256, 8.95], [2.977, 1.792, 20.494], [3.163, 4.462, 7.355], [10.481, 2.504, 9.751], [1.57, 2.6, 10.069], [6.814, 9.902, 11.695], [3.552, 1.296, 6.034], [1.809, 5.321, 7.053], [1.455, 4.413, 11.994], [9.44, 5.14, 6.603], [1.423, 5.681, 8.606], [2.34, 0.419, 6.669], [10.343, 4.461, 11.994], [8.935, 7.883, 5.934], [7.305, 10.165, 7.52], [1.533, 9.93, 10.62], [9.797, 3.502, 13.237], [4.047, 4.688, 8.747], [1.264, 8.144, 6.434], [5.156, 1.198, 8.053], [0.493, 4.634, 6.333], [6.158, 7.974, 9.925], [6.646, 1.015, 11.773], [10.453, 0.881, 12.78], [9.471, 5.82, 8.08], [0.996, 1.225, 6.263], [10.416, 8.448, 5.53], [9.911, 5.99, 12.478], [2.024, 6.709, 6.187], [6.22, 2.295, 5.925], [6.49, 9.203, 6.472], [7.465, 2.416, 8.241], [5.609, 8.139, 7.327], [10.342, 7.072, 10.265], [2.268, 9.375, 6.146], [10.032, 1.048, 10.354], [5.518, 10.246, 5.737], [4.348, 5.024, 24.557], [2.706, 1.628, 17.451], [6.832, 10.272, 22.789], [8.307, 3.273, 24.176], [9.49, 6.963, 20.48], [5.478, 8.468, 21.02], [8.847, 10.241, 16.112], [1.582, 3.269, 22.79], [4.35, 8.521, 24.554], [6.829, 3.274, 22.794], [9.554, 3.281, 22.589], [4.35, 1.522, 24.554], [3.117, 3.743, 18.689], [5.717, 5.024, 23.084], [4.307, 10.275, 22.597], [3.004, 8.383, 20.435], [10.316, 1.151, 18.312], [1.582, 6.769, 22.793], [1.908, 1.517, 24.604], [9.602, 1.525, 24.542], [9.106, 3.513, 16.684], [0.469, 5.02, 23.076], [0.332, 6.736, 18.996], [7.162, 8.524, 24.605], [1.907, 5.017, 24.606], [10.493, 5.071, 20.921], [2.032, 10.383, 19.457], [8.24, 1.494, 20.479], [3.886, 10.338, 20.538], [0.472, 8.519, 23.073], [4.304, 6.775, 22.598], [2.68, 6.626, 18.213], [8.263, 8.559, 20.828], [8.028, 6.847, 18.9], [6.731, 8.469, 19.417], [2.876, 5.208, 20.683], [7.867, 4.913, 17.634], [0.472, 1.519, 23.073], [7.163, 1.522, 24.604], [6.626, 8.584, 17.179], [0.306, 8.524, 20.925], [9.521, 10.224, 20.253], [4.293, 3.427, 20.443], [1.908, 8.521, 24.604], [8.484, 1.734, 14.653], [6.831, 6.772, 22.794], [1.585, 10.27, 22.787], [1.496, 5.086, 19.2], [5.122, 7.311, 18.746], [4.85, 9.712, 15.675], [9.601, 5.025, 24.55], [9.515, 3.114, 20.517], [9.602, 8.521, 24.545], [8.308, 6.771, 24.177], [4.302, 3.278, 22.599], [9.555, 6.774, 22.588], [7.16, 5.022, 24.607], [3.053, 3.268, 24.183], [8.308, 10.271, 24.174], [5.719, 1.522, 23.082], [9.558, 10.273, 22.588], [3.054, 10.269, 24.18], [0.568, 3.309, 19.203], [4.553, 3.294, 17.081], [5.424, 1.473, 20.984], [4.214, 6.731, 20.49], [3.054, 6.769, 24.183], [5.72, 8.523, 23.082], [6.69, 1.253, 19.214], [5.458, 5.074, 20.928], [8.222, 4.08, 19.393], [1.619, 8.427, 18.908], [2.97, 0.459, 15.603], [8.84, 6.214, 16.312], [3.406, 4.379, 15.804], [6.095, 4.559, 16.955], [0.601, 1.547, 15.672], [1.718, 1.746, 18.982], [9.545, 1.488, 16.571], [4.254, 6.976, 15.913], [4.784, 1.834, 15.786], [2.822, 9.088, 17.252], [6.61, 0.615, 15.579], [8.818, 8.328, 17.11], [10.229, 4.89, 15.389], [2.978, 0.378, 13.436], [5.437, 2.833, 18.884], [7.284, 1.605, 17.316], [10.262, 9.133, 18.54], [1.1, 4.91, 17.09], [0.242, 1.41, 20.923], [1.375, 6.394, 14.986], [7.898, 10.054, 18.919], [4.657, 8.365, 17.004], [2.561, 5.925, 16.281], [5.239, 10.186, 19.027]]}, "structure_after_r2SCAN": {"cell_angstrom": [10.5, 10.5, 30.0], "elements": "O Si O O Si Si O O O O O Si O Si O Si O O Si O O O O Si Si O Si O Si O Si O O O Si Si O O Si O O O Si O Si O Si Si Si O O O Si Si O O O Si O O O O O O O Si O O O O O O O O O Hf Hf O O O O O O O O Hf O O O O O O O Hf O O O O O O Hf Hf O O O O Hf O Hf Hf O O O Hf Hf O O O O Hf O O O Hf O Hf O O O Hf Hf Hf O Hf O Hf O Hf Hf Hf Hf O O Hf Gd O O O O Nb Nb O O O Gd Gd Gd O O O O O O O O Nb Nb O", "tags": "100000110010011000101101101111001010101110010001001100001110001000001010212211122222122112221212211112211111122111121221112122222222221111221111111111111111111111111111", "positions_angstrom": [[8.416, 9.366, 9.805], [5.124, 1.172, 6.415], [5.323, 3.706, 8.753], [8.865, 1.651, 6.118], [7.66, 2.62, 6.637], [10.136, 1.412, 7.088], [8.07, 1.67, 12.333], [3.864, 0.374, 10.724], [8.237, 4.099, 6.384], [4.528, 6.225, 8.759], [10.137, 8.952, 11.993], [8.641, 9.618, 8.245], [7.549, 8.554, 5.393], [3.856, 1.025, 12.257], [3.248, 2.526, 12.064], [0.167, 6.698, 8.779], [8.772, 8.165, 7.543], [3.753, 8.69, 9.22], [2.918, 10.052, 9.671], [9.89, 0.076, 7.966], [9.785, 3.739, 10.612], [5.419, 1.287, 12.744], [0.75, 8.021, 7.983], [9.636, 7.422, 11.652], [0.224, 10.401, 11.378], [2.434, 0.303, 8.278], [7.29, 8.706, 10.778], [8.024, 7.548, 11.637], [2.435, 3.481, 11.079], [3.351, 4.426, 10.174], [5.025, 7.752, 8.803], [9.002, 6.321, 5.574], [6.33, 1.745, 10.408], [10.246, 2.674, 8.116], [9.392, 1.816, 13.276], [6.013, 2.256, 8.95], [3.952, 1.364, 20.421], [3.163, 4.462, 7.355], [10.461, 2.483, 9.755], [1.55, 2.586, 10.053], [6.813, 9.916, 11.719], [3.552, 1.296, 6.034], [1.809, 5.321, 7.053], [1.441, 4.408, 11.975], [9.44, 5.14, 6.603], [1.423, 5.681, 8.606], [2.34, 0.419, 6.669], [10.325, 4.439, 12.0], [8.935, 7.883, 5.934], [7.305, 10.165, 7.52], [1.556, 9.882, 10.591], [9.877, 3.434, 13.238], [4.047, 4.688, 8.747], [1.264, 8.144, 6.434], [5.156, 1.198, 8.053], [0.493, 4.634, 6.333], [6.146, 7.99, 9.931], [6.694, 1.042, 11.803], [10.613, 0.876, 12.7], [9.471, 5.82, 8.08], [0.996, 1.225, 6.263], [10.416, 8.448, 5.53], [9.904, 5.975, 12.421], [2.024, 6.709, 6.187], [6.22, 2.295, 5.925], [6.49, 9.203, 6.472], [7.465, 2.416, 8.241], [5.609, 8.139, 7.327], [10.308, 7.101, 10.239], [2.268, 9.375, 6.146], [10.023, 1.009, 10.322], [5.518, 10.246, 5.737], [5.296, 4.614, 24.469], [3.436, 1.186, 17.216], [7.78, 9.863, 22.702], [9.255, 2.864, 24.088], [10.375, 6.48, 20.392], [6.428, 8.058, 20.938], [9.827, 9.902, 15.995], [2.53, 2.86, 22.703], [5.298, 8.112, 24.466], [7.777, 2.865, 22.706], [10.502, 2.872, 22.501], [5.298, 1.113, 24.466], [4.025, 3.224, 18.605], [6.665, 4.614, 22.996], [5.255, 9.866, 22.509], [3.958, 7.94, 20.347], [11.276, 0.788, 18.135], [2.53, 6.36, 22.705], [2.856, 1.108, 24.516], [10.55, 1.116, 24.455], [9.826, 3.225, 16.944], [1.416, 4.611, 22.988], [1.236, 6.333, 18.913], [8.11, 8.115, 24.517], [2.855, 4.608, 24.518], [11.582, 4.698, 20.887], [3.022, 9.954, 19.365], [9.196, 1.226, 20.339], [4.814, 9.92, 20.472], [1.42, 8.11, 22.986], [5.251, 6.366, 22.51], [3.612, 6.212, 18.116], [9.202, 8.124, 20.751], [8.943, 6.594, 18.766], [7.667, 8.126, 19.348], [3.889, 4.784, 20.539], [8.705, 4.695, 17.682], [1.42, 1.11, 22.985], [8.11, 1.113, 24.516], [7.542, 8.331, 17.054], [1.226, 8.086, 20.838], [10.472, 9.797, 20.211], [5.212, 3.02, 20.384], [2.856, 8.112, 24.516], [8.912, 1.486, 14.738], [7.779, 6.363, 22.706], [2.532, 9.861, 22.7], [2.431, 4.692, 19.131], [6.115, 6.891, 18.65], [5.703, 9.139, 15.457], [10.548, 4.616, 24.462], [10.455, 2.796, 20.455], [10.55, 8.112, 24.457], [9.256, 6.362, 24.09], [5.25, 2.869, 22.511], [10.503, 6.365, 22.501], [8.108, 4.613, 24.519], [4.001, 2.86, 24.095], [9.256, 9.862, 24.086], [6.667, 1.113, 22.994], [10.506, 9.864, 22.501], [4.002, 9.86, 24.092], [1.498, 2.923, 19.171], [5.529, 2.862, 17.036], [6.375, 1.05, 20.925], [5.202, 6.319, 20.422], [4.002, 6.36, 24.095], [6.668, 8.114, 22.994], [7.6, 0.85, 19.211], [6.417, 4.661, 20.847], [9.316, 4.154, 19.564], [2.548, 8.012, 18.872], [3.973, -0.0, 15.453], [9.69, 5.802, 16.289], [4.316, 3.83, 15.743], [6.946, 4.232, 16.981], [1.044, 1.969, 15.435], [2.654, 1.346, 18.87], [10.27, 1.249, 16.573], [5.155, 6.468, 15.787], [5.766, 1.299, 15.871], [3.746, 8.651, 17.165], [7.54, -0.071, 15.715], [9.817, 7.949, 17.021], [11.073, 4.269, 15.405], [3.206, 0.165, 13.415], [6.401, 2.454, 18.854], [8.233, 1.196, 17.337], [11.238, 8.79, 18.489], [2.012, 4.451, 17.08], [1.175, 0.987, 20.822], [2.226, 5.841, 14.876], [8.85, 9.692, 18.912], [5.53, 7.858, 16.912], [3.452, 5.413, 16.164], [6.17, 9.793, 18.971]]}, "run_times": ["melt and quench of 2 cells with the learned potential PET-MAD, 64 runs (168 atoms): 2,176 to 6,065 s each on 4 vCPUs (AMD EPYC, Intel Xeon).", "r²SCAN relaxation in VASP, 128 runs (168 atoms): 936 to 8,833 s each on 16 vCPUs (AMD EPYC, Intel Xeon).", "HSE06 single point in VASP, 4 runs (168 atoms): 1,689 to 2,091 s each on 16 vCPUs (AMD EPYC)."]}